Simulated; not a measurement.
{"formula": "Sc6Mn2Sb", "space_group": "Immm", "property": "orbital make-up of the electronic states", "method": {"name": "r²SCAN, with Löwdin's projections of the states", "program": "our DFT code", "known_error": "In our tests on 61 crystals, our DFT code and VASP agreed within 0.05 eV on a centre and 1 point on a share nine times in ten, but another choice of orbitals often changes a share by 10 to 60% of itself, and typically moves a centre by 0.1 eV, or by 0.3 for an early metal's d and 0.7 for a metal's p."}, "notes": ["Our DFT code projects the states on free atoms' orbitals, made orthogonal by Löwdin's method, and our own script averages over energy, so counts and shares are approximate.", "A shell's centre is the mean energy of the middle 80% of its filled states, over all its element's atoms, and its marks are the means around their 10% and 90% points. Its count includes its share of the bonds, so a formally empty shell has one too.", "Energies are from the Fermi level, and states are counted down to −12 eV, or −17 for Sc 3d, Sb 5s and Sb 5p. A shell may have gaps between its marks, so its centre is a mean and needn't be a level. Weight in a distant band can pull a mark far out, and the centre too.", "Densities of states are of both spins, and are converged to about 5%, except beside narrow peaks and in dips. Those at the Fermi level are averaged over about 0.1 eV, so beside a steep edge they take in its tail.", "The rest of the states lies in shells that aren't named, such as most elements' outer s, or in no orbital, as between the atoms. Most metals' empty p shells aren't projected on, so their neighbours' counts and shares take in part of that weight.", "The d shell of Sc is wide enough to take in part of the neighbours' states, so its weight in the filled states and at the Fermi level can be too high.", "These states are calculated without spin–orbit coupling, which would split Sb 5p.", "The remaining notes are on the crystal's structure and ground state.", "r²SCAN can give a metal moments that are too large, or that the real one lacks, and can choose the wrong order."], "caution": "The crystal's structure or ground state is in some doubt; see the notes after the results.", "structure": {"cell": {"a": 8.931, "b": 9.295, "c": 9.427}, "sites": [["Sc", "8l", 0, 0.2136, 0.188], ["Sc", "8m", 0.2809, 0, 0.2426], ["Sc", "8n", 0.3109, 0.2774, 0], ["Mn", "4e", 0.1304, 0, 0], ["Mn", "4i", 0, 0, 0.3799], ["Sb", "2b", 0, 0.5, 0.5], ["Sb", "2d", 0.5, 0, 0.5]], "relaxed_in": "r²SCAN", "starting_structure": "a calculated one from the Alexandria database"}, "values": {"filled_shells": {"Sc 3d": {"electrons_per_atom": 1.9, "centre_eV": -1.22, "lower_mark_eV": -3.4, "upper_mark_eV": -0.2}, "Mn 3d": {"electrons_per_atom": 5.7, "centre_eV": -2.64, "lower_mark_eV": -3.4, "upper_mark_eV": -0.7}, "Sb 5s": {"electrons_per_atom": 1.6, "centre_eV": -10.16, "lower_mark_eV": -10.4, "upper_mark_eV": -7.9}, "Sb 5p": {"electrons_per_atom": 4.0, "centre_eV": -3.47, "lower_mark_eV": -4.7, "upper_mark_eV": -1.7}}, "states_at_the_fermi_level_per_eV_per_atom": 0.61, "mean_states_per_eV_per_atom_in_ranges_from_the_fermi_level": {"−1.5 to 0 eV": 0.92, "−0.3 to 0 eV": 0.93, "0 to 0.3 eV": 0.59, "0 to 1.5 eV": 1.2}, "shares_at_the_fermi_level_percent": {"Sc 3d": 65, "Mn 3d": 19, "Sb 5p": 1, "the rest": 15}, "states_at_the_fermi_level_per_eV_per_atom_of_its_element": {"Sc 3d": 0.59, "Mn 3d": 0.52, "Sb 5s": 0.007, "Sb 5p": 0.049}}, "ground_state": {"method": "r²SCAN", "program": "our DFT code", "energy_above_hull_meV_per_atom": 92, "magnetic_order": "antiferromagnetic"}, "notes_on_the_results": {"notes": ["Within 1.5 eV of the Fermi level the density of states, per eV and atom and averaged over about 0.1 eV, is highest (1.83) at +1.15 eV. Within 1.5 eV of the Fermi level it is lowest (0.57) at −1.25 eV.", "The remaining notes are on the crystal's structure and ground state.", "In its magnetic order, a distortion shifts atoms by up to 0.04 Å, which is averaged out in the structure that is given."]}, "run_times": {"this_property": ["Our DFT code, r²SCAN single point with density of states (18 atoms, 6×6×6 k-mesh, 10×10×10 k-mesh for the density of states, spin-polarised): 21 min on 16 vCPUs (Intel Xeon)."]}}